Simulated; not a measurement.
{"formula": "Ba6AgBi2I3", "space_group": "C2/m", "property": "Bader charges", "method": {"name": "r²SCAN+rVV10, with Bader's analysis of the density", "program": "our DFT code", "known_error": "In our tests on over 100 crystals, our DFT code's and VASP's mean charges of an element differed by 0.01 e in the median, and by about 0.3 e at most, in perchlorates, where our DFT code's match a calculation with all the electrons."}, "notes": ["A Bader charge is not an oxidation state: in a salt it's usually smaller, and in an alloy it also counts how the atoms share the space.", "Our own script averages the atoms' charges, and gives any maximum of the density on a bond between two like atoms of a non-metal or metalloid to those atoms.", "Electrons between the atoms, as in an electride, count as an atom's unless the density has a maximum there.", "The values leave out spin–orbit coupling.", "The remaining notes are on the crystal's structure and ground state.", "r²SCAN+rVV10 can give a metal moments that are too large, or that the real one lacks, and can choose the wrong order."], "caution": "The crystal's structure or ground state is in some doubt; see the notes after the results.", "structure": {"cell": {"a": 21.927, "b": 5.02, "c": 10.066, "beta": 105.21}, "sites": [["Ba", "4i", 0.1571, 0, 0.0896], ["Ba", "4i", 0.1731, 0, 0.5685], ["Ba", "4i", 0.4998, 0, 0.7653], ["Ag", "2a", 0, 0, 0], ["Bi", "4i", 0.338, 0, 0.6736], ["I", "2c", 0, 0, 0.5], ["I", "4i", 0.3283, 0, 0.1668]], "relaxed_in": "r²SCAN+rVV10", "starting_structure": "a calculated one from the Alexandria database"}, "values": {"mean_charges_e": {"Ba": 1.29, "Ag": -1.46, "Bi": -1.82, "I": -0.88}, "mean_basin_volumes_Å3": {"Ba": 32.1, "Ag": 51.7, "Bi": 61.6, "I": 55.8}}, "ground_state": {"method": "r²SCAN+rVV10", "program": "our DFT code", "energy_above_hull_meV_per_atom": 42, "magnetic_order": "ferromagnetic", "kind_of_order_is_decided_in_this_method": false}, "notes_on_the_results": {"notes": ["The remaining notes are on the crystal's structure and ground state.", "The magnetic order is undecided, since a rougher run with opposed spins, which are slight within the atomic spheres, ended near or below parallel spins and wasn't followed up."]}, "run_times": {"this_property": ["Our DFT code, r²SCAN+rVV10 single point with Bader charges (12 atoms, 200 k-points, spin-polarised): 4.2 min on 16 vCPUs (Intel Xeon)."]}}